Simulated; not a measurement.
{"formula": "Cu11In9", "space_group": "P2/m", "property": "electric field gradients and quadrupole couplings", "method": {"name": "r²SCAN", "program": "dft", "known_error": "In our tests on 74 crystals, 83 quadrupole couplings of various elements lay typically 10% from the measured ones, and within 25% four times in five, though small ones can be far off."}, "notes": ["The gradients are for atoms at rest. Vzz is the tensor's principal value of largest size. A coupling is the size of eQVzz/h, for the isotope's tabulated quadrupole moment Q (Stone, IAEA, INDC(NDS)-0833, 2021). A site's number counts its element's sites in the structure's order.", "Spin–orbit coupling is left out, which can move the gradients at and beside In. In our tests it moved some heavy elements' by next to nothing, and Bi's in Bi₂Se₃ by over half."], "caution": "Some of these results are doubtful; see the notes after them.", "structure": {"cell": {"a": 7.361, "b": 4.341, "c": 10.405, "beta": 90.65}, "sites": [["Cu", "1a", 0, 0, 0], ["Cu", "1c", 0, 0, 0.5], ["Cu", "1e", 0.5, 0.5, 0], ["Cu", "2m", 0.0246, 0, 0.7627], ["Cu", "2m", 0.3272, 0, 0.6186], ["Cu", "2n", 0.1557, 0.5, 0.8881], ["Cu", "2n", 0.4684, 0.5, 0.7501], ["In", "1h", 0.5, 0.5, 0.5], ["In", "2m", 0.3048, 0, 0.3413], ["In", "2m", 0.3584, 0, 0.8876], ["In", "2n", 0.1138, 0.5, 0.6252], ["In", "2n", 0.195, 0.5, 0.1425]], "relaxed_in": "r²SCAN", "starting_structure": "a calculated one from the Materials Project"}, "values": {"sites": {"Cu1": {"Vzz_1e21_V_per_m2": -3.86, "asymmetry": 0.82, "Vzz_axis": "at 14° to its shortest bond (to Cu)", "isotope": "63Cu", "quadrupole_coupling_size_MHz": 20.5, "highest_NQR_line_MHz": 11.3}, "Cu2": {"Vzz_1e21_V_per_m2": -2.24, "asymmetry": 0.24, "Vzz_axis": "at 55° to its shortest bond (to In)", "isotope": "63Cu", "quadrupole_coupling_size_MHz": 11.9, "highest_NQR_line_MHz": 6.02}, "Cu3": {"Vzz_1e21_V_per_m2": -2.5, "asymmetry": 0.3, "Vzz_axis": "at 14° to its shortest bond (to Cu)", "isotope": "63Cu", "quadrupole_coupling_size_MHz": 13.3, "highest_NQR_line_MHz": 6.75}, "Cu4": {"Vzz_1e21_V_per_m2": -2.38, "asymmetry": 0.01, "Vzz_axis": "along c (towards a neighbouring Cu)", "isotope": "63Cu", "quadrupole_coupling_size_MHz": 12.6, "highest_NQR_line_MHz": 6.32}, "Cu5": {"Vzz_1e21_V_per_m2": -1.39, "asymmetry": 0.58, "Vzz_axis": "towards a neighbouring Cu", "isotope": "63Cu", "quadrupole_coupling_size_MHz": 7.41, "highest_NQR_line_MHz": 3.91}, "Cu6": {"Vzz_1e21_V_per_m2": -1.33, "asymmetry": 0.69, "Vzz_axis": "along b", "isotope": "63Cu", "quadrupole_coupling_size_MHz": 7.08, "highest_NQR_line_MHz": 3.81}, "Cu7": {"Vzz_1e21_V_per_m2": -1.24, "asymmetry": 0.12, "Vzz_axis": "towards a neighbouring Cu", "isotope": "63Cu", "quadrupole_coupling_size_MHz": 6.58, "highest_NQR_line_MHz": 3.3}, "In1": {"Vzz_1e21_V_per_m2": -11.6, "asymmetry": 0.82, "isotope": "115In", "quadrupole_coupling_size_MHz": 216, "highest_NQR_line_MHz": 34.0}, "In2": {"Vzz_1e21_V_per_m2": -8.95, "asymmetry": 0.44, "isotope": "115In", "quadrupole_coupling_size_MHz": 167, "highest_NQR_line_MHz": 27.4}, "In3": {"Vzz_1e21_V_per_m2": -9.3, "asymmetry": 1.0, "isotope": "115In", "quadrupole_coupling_size_MHz": 174, "highest_NQR_line_MHz": 26.5}, "In4": {"Vzz_1e21_V_per_m2": -11.9, "asymmetry": 0.99, "isotope": "115In", "quadrupole_coupling_size_MHz": 222, "highest_NQR_line_MHz": 33.9}, "In5": {"Vzz_1e21_V_per_m2": -10.2, "asymmetry": 0.67, "isotope": "115In", "quadrupole_coupling_size_MHz": 190, "highest_NQR_line_MHz": 30.6}}}, "ground_state": {"method": "r²SCAN", "program": "dft", "energy_above_hull_meV_per_atom": 9, "magnetic_order": "none"}, "notes_on_the_results": {"notes": ["At Cu2, a coarser mesh of k-points changes the gradient by 8%.", "At Cu3, a coarser mesh of k-points changes the gradient by 7%.", "By Löwdin's projections, Cu1's d orbitals hold 9.79 electrons, and dxy + dx²−y² − (dxz + dyz)/2 − dz² is +0.02, with z along the axis of Vzz; Cu3's d orbitals hold 9.74 electrons, and dxy + dx²−y² − (dxz + dyz)/2 − dz² is −0.01, with z along the axis of Vzz; Cu4's d orbitals hold 9.75 electrons, and dxy + dx²−y² − (dxz + dyz)/2 − dz² is −0.01, with z along the axis of Vzz. These counts move charge from anions to cations, so they compare only between sites with like neighbours, and to about 0.03 electron. A positive imbalance makes Vzz more positive, but uneven p orbitals, which aren't counted, often outweigh it.", "At In1, In2, In3, In4 and In5, a coarser mesh of k-points may change the gradient by up to a quarter, or by 0.04 × 10²¹ V/m² where it is small.", "Where the asymmetry is near 1, Vzz's sign and axis say little."]}, "run_times": {"this_property": ["r²SCAN single point with electric field gradients, 2 runs (20 atoms): 32 s (560 k-points) and 44 s (280 k-points) on 16 vCPUs.", "r²SCAN single point (20 atoms, 280 k-points): 2.0 min on 16 vCPUs (Intel Xeon).", "Together these used 52 vCPU-minutes."]}}